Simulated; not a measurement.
{"material": "amorphous Zn₅₀Mg₂₉Ge₁₆Sn₅ oxide", "family": "amorphous oxide semiconductors", "design": {"base": "Zn", "second": "Mg", "second_percent": 29, "third": "Ge", "third_percent": 16, "fourth": "Sn", "fourth_percent": 5}, "nominal_atomic_percent": {"Ge": 7.24, "Mg": 13.12, "O": 54.75, "Sn": 2.26, "Zn": 22.62}, "method": "One cell of this glass, which learned potentials quenched from the melt and DFT then relaxed. One cell's values scatter about the glass's. Springs kept the hot anions from pairing. So fast a quench leaves more disorder than a real glass has, and the composition may really crystallise or unmix. VASP then calculated the cells in r²SCAN+rVV10 at one k-point, without spin. A cell counts as relaxed if no force is over 0.15 eV/Å. A learned potential proposes how the ions follow a strain or a field, and directions in which it slides are pinned. That can leave one cell's modulus a fifth too high. The moduli are Voigt's averages, an upper bound. Neighbours are counted within 1.32 times the cation's usual distance to its three nearest anions, and their means are over the cations. The mean bond length averages each kind of bond's median. The formation energy is from the elements' crystals and molecules, whose runs had their own cutoff and k-meshes, with no correction. The electrons' responses are plain r²SCAN's. The spectrum is of independent electrons on a finer mesh, with the empty bands raised by HSE06's shift. Tauc's line is fitted where α is 30,000 to 200,000 per cm, and no gap is given where it ends well below the cells' lowest transitions. The index is at 633 nm, from ε∞ in a finite field, with that spectrum's dispersion.", "check_against_measurements": {"summary": "Against measurements on dense films and bulk glasses of oxides and oxynitrides, this method's mean error, and its root-mean-square error in a change, were: density 1% low and 5% (45 cases); Young's modulus 18% low and 21% (29 cases); index 1% high and 3% (34 cases); dielectric constant κ 3% low and 37% (76 cases); Tauc gap 13% low and 23% (31 cases, and 1 with no value). Over amorphous materials of all sorts, they were 1% high and 2% for 50 bond lengths, and 1% high and 13% for 53 coordination numbers. No formation energy or thermal conductivity was compared.", "properties": {"density": {"bar": "met", "least_change_taken_as_resolved": "12%"}, "Young's modulus": {"bar": "missed, with an error in a change of 21% (23% among films), against a bar of 11% and 64% for predicting no change", "least_change_taken_as_resolved": "26%"}, "refractive index": {"bar": "missed, with an error in a change of 4.1% among films, against a bar of 3.5% and 19% for predicting no change", "least_change_taken_as_resolved": "7%"}, "dielectric constant κ": {"bar": "missed, with an error in a change of 37% (45% among films), against a bar of 15% and 90% for predicting no change", "least_change_taken_as_resolved": "57%"}, "mean bond length": {"bar": "missed, with an error in a change of 2.7% among films, against a bar of 2% and 22% for predicting no change", "least_change_taken_as_resolved": "4%"}, "mean coordination number": {"bar": "missed, with an error in a change of 13% (15% among films), against a bar of 10% and 69% for predicting no change", "least_change_taken_as_resolved": "17%"}}}, "atoms_in_the_cell": {"Ge": 7, "Mg": 13, "O": 53, "Sn": 2, "Zn": 22}, "density_g_per_cm3": 4.641, "youngs_modulus_gpa": 92.55, "mean_coordination": 4.364, "mean_bond_length_angstrom": 1.961, "formation_energy_ev_per_atom": -1.973, "static_dielectric_constant": 10.49, "refractive_index": 1.863, "bulk_modulus_gpa": 92.852, "shear_modulus_gpa": 34.692, "electronic_dielectric_constant": 3.347, "hse06_gap_between_levels_at_gamma_ev": 2.747, "failures": [], "structure_from_the_learned_potential": {"cubic_cell_side_angstrom": 10.636, "positions_angstrom": {"Ge": [[2.762, 9.951, 8.599], [9.005, 9.651, 5.369], [8.588, 8.513, 8.162], [9.863, 2.204, 9.366], [4.814, 6.574, 7.682], [6.021, 1.411, 1.106], [8.455, 7.657, 0.561]], "Mg": [[4.57, 1.23, 8.769], [8.699, 1.625, 3.281], [1.676, 6.922, 7.631], [4.775, 4.165, 10.548], [5.109, 7.254, 1.605], [3.485, 7.401, 4.437], [5.811, 9.521, 6.712], [7.933, 3.958, 0.921], [3.206, 10.03, 1.041], [0.878, 7.384, 4.68], [0.057, 2.722, 1.681], [2.672, 2.22, 3.217], [1.263, 1.931, 6.57]], "O": [[3.287, 6.115, 8.516], [1.29, 6.147, 0.436], [4.445, 2.705, 4.015], [9.741, 3.446, 10.633], [7.375, 5.946, 4.974], [3.826, 3.026, 9.311], [6.767, 7.999, 0.7], [7.544, 1.986, 1.724], [9.477, 0.642, 10.109], [1.611, 1.174, 4.746], [1.875, 8.496, 8.786], [1.83, 3.993, 3.599], [8.477, 2.214, 8.224], [2.209, 3.688, 6.55], [2.301, 6.617, 5.863], [5.001, 7.67, 6.339], [10.28, 9.062, 4.322], [10.342, 5.833, 5.178], [6.808, 4.878, 2.295], [4.975, 10.603, 5.243], [4.918, 2.781, 1.31], [7.162, 9.549, 8.287], [5.392, 10.515, 1.582], [9.698, 9.236, 7.003], [10.272, 3.032, 6.011], [2.901, 0.408, 10.0], [2.27, 9.032, 4.599], [5.709, 1.856, 7.292], [9.53, 8.291, 1.744], [4.173, 5.391, 1.395], [9.42, 3.522, 2.96], [1.278, 9.442, 1.497], [5.756, 6.994, 9.082], [7.154, 3.13, 5.039], [9.22, 8.514, 9.796], [7.454, 8.865, 5.495], [4.546, 9.786, 8.38], [4.542, 5.429, 4.382], [6.686, 4.178, 9.928], [8.69, 0.701, 5.042], [6.156, 1.241, 9.979], [2.423, 0.433, 7.304], [1.9, 2.964, 1.262], [3.028, 0.339, 2.724], [8.165, 6.851, 7.782], [1.902, 6.783, 3.09], [5.313, 4.885, 7.33], [3.957, 8.315, 0.396], [5.026, 8.098, 3.373], [8.671, 5.939, 0.15], [10.355, 0.855, 2.421], [0.222, 5.796, 8.251], [0.794, 2.343, 8.664]], "Sn": [[5.032, 4.192, 2.834], [1.175, 10.312, 3.414]], "Zn": [[3.046, 10.556, 5.533], [6.368, 7.521, 4.58], [5.528, 1.865, 5.383], [3.45, 4.111, 7.841], [0.072, 4.062, 4.355], [8.858, 6.272, 6.147], [8.04, 4.58, 3.775], [0.787, 7.57, 1.753], [5.985, 4.672, 5.563], [0.396, 4.483, 6.985], [2.155, 5.104, 1.964], [7.314, 5.857, 9.261], [2.212, 2.31, 10.163], [10.478, 5.382, 10.051], [6.548, 3.068, 8.422], [7.731, 0.493, 9.208], [10.172, 10.128, 0.896], [4.768, 10.074, 3.376], [2.691, 7.169, 10.207], [8.514, 2.309, 6.199], [5.532, 8.787, 9.877], [2.716, 4.866, 5.081]]}}, "structure_relaxed_by_dft": {"cubic_cell_side_angstrom": 10.62, "positions_angstrom": {"Ge": [[2.735, 9.931, 8.587], [8.989, 9.639, 5.364], [8.572, 8.499, 8.162], [9.85, 2.209, 9.336], [4.8, 6.574, 7.672], [6.007, 1.417, 1.103], [8.443, 7.644, 0.585]], "Mg": [[4.549, 1.217, 8.749], [8.691, 1.632, 3.271], [1.66, 6.909, 7.629], [4.76, 4.177, 10.534], [5.102, 7.258, 1.597], [3.483, 7.389, 4.427], [5.798, 9.516, 6.704], [7.935, 3.964, 0.93], [3.205, 10.023, 1.031], [0.876, 7.362, 4.667], [0.053, 2.708, 1.659], [2.686, 2.209, 3.217], [1.251, 1.915, 6.553]], "O": [[3.272, 6.1, 8.509], [1.282, 6.126, 0.431], [4.456, 2.698, 3.996], [9.724, 3.445, 10.612], [7.388, 5.942, 4.983], [3.836, 3.017, 9.297], [6.753, 7.997, 0.704], [7.54, 1.984, 1.713], [9.471, 0.641, 10.079], [1.603, 1.169, 4.734], [1.848, 8.472, 8.787], [1.859, 3.979, 3.599], [8.452, 2.224, 8.209], [2.207, 3.663, 6.535], [2.301, 6.61, 5.86], [4.99, 7.668, 6.321], [10.271, 9.039, 4.329], [10.34, 5.802, 5.165], [6.81, 4.879, 2.296], [4.97, 10.587, 5.232], [4.909, 2.792, 1.305], [7.134, 9.529, 8.289], [5.38, 10.497, 1.572], [9.683, 9.247, 7.01], [10.253, 3.011, 5.991], [2.897, 0.417, 9.98], [2.269, 9.014, 4.584], [5.709, 1.83, 7.282], [9.516, 8.288, 1.77], [4.173, 5.403, 1.388], [9.414, 3.529, 2.93], [1.283, 9.426, 1.478], [5.743, 7.001, 9.073], [7.146, 3.129, 5.027], [9.208, 8.503, 9.8], [7.435, 8.853, 5.513], [4.52, 9.769, 8.352], [4.546, 5.431, 4.386], [6.672, 4.174, 9.934], [8.664, 0.703, 5.023], [6.134, 1.242, 9.956], [2.394, 0.427, 7.286], [1.893, 2.973, 1.257], [3.026, 0.338, 2.713], [8.153, 6.834, 7.785], [1.901, 6.771, 3.08], [5.303, 4.882, 7.321], [3.949, 8.314, 0.392], [5.024, 8.081, 3.371], [8.66, 5.923, 0.178], [10.344, 0.859, 2.411], [0.198, 5.787, 8.224], [0.802, 2.349, 8.633]], "Sn": [[5.03, 4.204, 2.828], [1.172, 10.292, 3.4]], "Zn": [[3.042, 10.536, 5.525], [6.349, 7.499, 4.599], [5.527, 1.864, 5.372], [3.452, 4.095, 7.823], [0.095, 4.032, 4.335], [8.871, 6.26, 6.158], [8.05, 4.593, 3.774], [0.785, 7.553, 1.739], [5.997, 4.666, 5.568], [0.395, 4.468, 6.96], [2.143, 5.082, 1.954], [7.294, 5.851, 9.266], [2.208, 2.319, 10.14], [10.45, 5.371, 10.029], [6.518, 3.043, 8.444], [7.715, 0.489, 9.201], [10.168, 10.113, 0.872], [4.764, 10.055, 3.37], [2.696, 7.145, 10.2], [8.484, 2.308, 6.198], [5.529, 8.802, 9.862], [2.735, 4.853, 5.087]]}}, "run_times": ["melt and quench on the learned potential PET-MAD-S 1.6 (with VASP's single points, to correct its pressure), 6 runs (97 to 102 atoms): 1,972 to 5,043 s each on 16 vCPUs (AMD EPYC, Intel Xeon).", "r²SCAN+rVV10 relaxation in VASP, 6 runs (97 to 102 atoms): 547 to 1,089 s each on 16 vCPUs (AMD EPYC, Intel Xeon).", "r²SCAN response to a field in VASP, 4 runs (97 to 102 atoms): 1,109 to 3,006 s each on 16 vCPUs (AMD EPYC, Intel Xeon).", "r²SCAN+rVV10 force constants in VASP, 4 runs (97 to 102 atoms): 1,483 to 1,886 s each on 16 vCPUs (AMD EPYC, Intel Xeon).", "r²SCAN+rVV10 elastic constants in VASP, 6 runs (97 to 102 atoms): 2,051 to 2,689 s each on 16 vCPUs (AMD EPYC, Intel Xeon).", "HSE06 levels in VASP, 4 runs (97 to 102 atoms): 201 to 311 s each on 16 vCPUs (AMD EPYC, Intel Xeon).", "r²SCAN optical spectrum in VASP, 4 runs (97 to 102 atoms): 1,730 to 2,908 s each on 16 vCPUs (AMD EPYC)."]}